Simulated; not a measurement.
{"formula": "YNiRh4Ga2", "space_group": "P4/mmm", "property": "electric field gradients and quadrupole couplings", "method": {"name": "r²SCAN", "program": "our DFT code", "known_error": "In our tests on 74 crystals, none a known magnet or with a U, 83 quadrupole couplings lay typically 10% from the measured ones, but small ones can be far off, and in four salts with nearly degenerate d orbitals Fe's Mössbauer splittings were mostly 1.6 to 3 times too large."}, "notes": ["The gradients are for atoms at rest. Vzz is the tensor's principal value of largest size. A coupling is the size of eQVzz/h, for the isotope's tabulated quadrupole moment Q (Stone, IAEA, INDC(NDS)-0833, 2021). A site's number counts its element's sites in the structure's order.", "The gradient at Ni is less sure than the known error says. In our repeats of gradients over 0.3 × 10²¹ V/m² that passed our other checks, our DFT code's and VASP's sizes differed by over a quarter at 17 of 48 sites of Ni and 12 of 44 of Ir, against 4% of all others.", "The gradients are those of the magnetic state, whose order, uneven filling of the orbitals or slight distortion can give a site a gradient or an asymmetry that the structure's symmetry forbids. Where it makes a site's atoms differ, the largest is given. An NQR line leaves out the hyperfine field of that order, which would split it.", "The remaining notes are on the crystal's structure and ground state.", "r²SCAN can give a metal moments that are too large, or that the real one lacks, and can choose the wrong order."], "caution": "Some of these results are doubtful; see the notes after them.", "values": {"sites": {"Y": {"Vzz_1e21_V_per_m2": 1.63, "asymmetry": 0.0}, "Ni": {"Vzz_1e21_V_per_m2": 8.24, "asymmetry": 0.0, "isotope": "61Ni", "quadrupole_coupling_size_MHz": 32.3, "highest_NQR_line_MHz": 16.1}, "Rh": {"Vzz_1e21_V_per_m2": -0.68, "asymmetry": 0.84}, "Ga1": {"Vzz_1e21_V_per_m2": -1.68, "asymmetry": 0.0, "Vzz_axis": "along c", "isotope": "69Ga", "quadrupole_coupling_size_MHz": 6.94, "highest_NQR_line_MHz": 3.47}, "Ga2": {"Vzz_1e21_V_per_m2": 2.12, "asymmetry": 0.0, "Vzz_axis": "along c", "isotope": "69Ga", "quadrupole_coupling_size_MHz": 8.76, "highest_NQR_line_MHz": 4.38}}}, "structure": {"cell": {"a": 4.317, "c": 6.296}, "sites": [["Y", "1a", 0, 0, 0], ["Ni", "1d", 0.5, 0.5, 0.5], ["Rh", "4i", 0, 0.5, 0.2764], ["Ga", "1b", 0, 0, 0.5], ["Ga", "1c", 0.5, 0.5, 0]], "relaxed_in": "r²SCAN", "starting_structure": "a calculated one from the Open Quantum Materials Database"}, "ground_state": {"method": "r²SCAN", "program": "our DFT code", "energy_above_hull_meV_per_atom": 50, "magnetic_order": "antiferromagnetic"}, "notes_on_the_results": {"notes": ["By Löwdin's projections, Ga1's p orbital along the axis of Vzz holds 0.76 electrons, and the two across it 0.77 each on average; Ga2's p orbital along the axis of Vzz holds 0.79 electrons, and the two across it 0.79 each on average. These counts move charge from anions to cations, so they compare only between sites with like neighbours, and to about 0.03 electron. In our tests an imbalance of under 0.2 electron followed the gradient poorly.", "At Y, Ni and Rh, a coarser mesh of k-points may change the gradient by up to a quarter, or by 0.04 × 10²¹ V/m² where it is small.", "Where the asymmetry is near 1, Vzz's sign and axis say little."]}, "run_times": {"this_property": ["Our DFT code, r²SCAN single point with electric field gradients, 2 runs (16 atoms, spin-polarised): 17 s (384 k-points) and 32 s (864 k-points) on 16 vCPUs (AMD EPYC).", "Our DFT code, r²SCAN single point (16 atoms, 384 k-points, spin-polarised): 28 s on 16 vCPUs (AMD EPYC).", "Together these used 21 vCPU-minutes."]}}